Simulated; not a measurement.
{"formula": "NH4B3O5", "space_group": "C2/c", "property": "band gap", "method": {"name": "HSE06, without phonons or spin–orbit coupling, but for the values that name the coupling", "program": "dft"}, "values": {"band_gap_eV": 7.68, "gap_type": "direct", "valence_top_at": "Γ", "conduction_bottom_at": "Γ", "least_direct_gap_eV": 7.68, "band_gap_with_spin_orbit_eV": 7.68}, "structure": {"cell": {"a": 9.799, "b": 8.806, "c": 9.233, "beta": 103.15}, "sites": [["N", "8f", 0.0842, 0.153, 0.4495], ["H", "8f", 0.0057, 0.1847, 0.5017], ["H", "8f", 0.0607, 0.0632, 0.3785], ["H", "8f", 0.1082, 0.246, 0.3913], ["H", "8f", 0.1744, 0.123, 0.5261], ["B", "8f", 0.0727, 0.4603, 0.9326], ["B", "8f", 0.1777, 0.2463, 0.8192], ["B", "8f", 0.2028, 0.4976, 0.2317], ["O", "8f", 0.0818, 0.492, 0.0956], ["O", "8f", 0.0897, 0.3005, 0.9052], ["O", "8f", 0.1548, 0.4443, 0.3614], ["O", "8f", 0.1847, 0.0926, 0.8024], ["O", "8f", 0.25, 0.1552, 0.2483]], "relaxed_in": "r²SCAN", "starting_structure": "a calculated one from the Materials Project"}, "ground_state": {"method": "r²SCAN", "program": "dft", "energy_above_hull_meV_per_atom": 0, "band_gap_eV": 6.45, "magnetic_order": "none"}, "notes_on_the_results": {"notes": ["Spin–orbit coupling doesn't change the gap in r²SCAN on this structure, and so is taken not to change HSE06's."], "on_the_method": {"known_error": "In our tests on 19 crystals other than halides to which it gave over 6 eV, HSE06 missed the measured gap, mostly an edge of absorption, by 0.65 eV on average, and was usually too narrow."}}, "run_times": {"this_property": ["HSE06 single point with band energies (52 atoms, 16 k-points, bands at 3 k-points): 28 s on 16 vCPUs (AMD EPYC).", "r²SCAN+SOC single point with band energies (52 atoms, 30 k-points, with a search for the band edges over many further k-points): 20 s on 16 vCPUs (AMD EPYC).", "Together these used 13 vCPU-minutes.", "Of these, the runs added for a study of the band edges with spin–orbit coupling (methods run: r²SCAN+SOC) used 5.3 vCPU-minutes.", "A calculation may also rest on runs that weren't added for it."]}}